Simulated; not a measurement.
{"formula": "La2GaGe", "space_group": "P2_1/m", "property": "Bader charges", "method": {"name": "r²SCAN, with Bader's analysis of the density", "program": "our DFT code", "known_error": "In our tests on over 100 crystals, our DFT code's and VASP's mean charges of an element differed by 0.01 e in the median, and by about 0.3 e at most, in perchlorates, where our DFT code's match a calculation with all the electrons."}, "notes": ["A Bader charge is not an oxidation state: in a salt it's usually smaller, and in an alloy it also counts how the atoms share the space.", "Our own script averages the atoms' charges, and gives any maximum of the density on a bond between two like atoms of a non-metal or metalloid to those atoms.", "Electrons between the atoms, as in an electride, count as an atom's unless the density has a maximum there.", "The remaining notes are on the crystal's structure and ground state.", "r²SCAN can give a metal moments that are too large, or that the real one lacks, and can choose the wrong order."], "caution": "The crystal's structure or ground state is in some doubt; see the notes after the results.", "values": {"mean_charges_e": {"La": 1.26, "Ga": -1.06, "Ge": -1.46}, "mean_basin_volumes_Å3": {"La": 26.4, "Ga": 27.5, "Ge": 30.0}}, "structure": {"cell": {"a": 6.195, "b": 4.187, "c": 8.954, "beta": 108.24}, "sites": [["La", "2e", 0.211, 0.25, 0.4281], ["La", "2e", 0.7118, 0.25, 0.9302], ["Ga", "2e", 0.6465, 0.25, 0.2843], ["Ge", "2e", 0.1435, 0.25, 0.7854]], "relaxed_in": "r²SCAN", "starting_structure": "a calculated one from the Alexandria database"}, "ground_state": {"method": "r²SCAN", "program": "our DFT code", "energy_above_hull_meV_per_atom": 25, "magnetic_order": "antiferromagnetic", "kind_of_order_is_decided_in_this_method": false}, "notes_on_the_results": {"notes": ["The remaining notes are on the crystal's structure and ground state.", "The magnetic order is undecided, since the lowest states are too close to rank with confidence."]}, "run_times": {"this_property": ["Our DFT code, r²SCAN single point with Bader charges (16 atoms, 210 k-points, spin-polarised): 2.2 min on 16 vCPUs (AMD EPYC)."]}}